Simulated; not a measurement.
{"material": "amorphous Zr₅₀Bi₂₅Ti₂₅ oxide", "nominal_atomic_percent": {"Bi": 8.7, "O": 65.22, "Ti": 8.7, "Zr": 17.39}, "how_its_cells_were_made": "The learned potential PET-MAD-S 1.6 cooled 6 melts of about 100 atoms (starting temperature 3700 to 4400 K) at 82 to 96 K/ps, with its pressure corrected to DFT's, to 45% of their starting temperature, and then to 300 K in a few ps. VASP, in r²SCAN+rVV10 without spin, then relaxed each glass's atoms and volume at 0 K. Springs kept the hot anions from pairing. So fast a quench leaves more disorder than a real glass has, and the composition may really crystallise or unmix.", "cell": "Number 2 of 6. One cell's values scatter about the glass's.", "atoms_in_the_cell": {"Bi": 10, "O": 67, "Ti": 8, "Zr": 18}, "structure": {"method": "A learned potential's quench, last relaxed in r²SCAN+rVV10 by our DFT code.", "cubic_cell_side_angstrom": 11.05, "positions_angstrom": {"Bi": [[3.61, 2.86, 6.98], [1.39, 9.97, 4.82], [8.58, 7.69, 3.13], [2.13, 8.75, 9.35], [7.55, 8.63, 9.2], [6.16, 6.24, 6.3], [1.56, 7.13, 2.06], [6.49, 4.52, 3.01], [5.34, 8.02, 0.58], [1.77, 6.29, 6.33]], "O": [[6.82, 8.28, 7.13], [7.33, 10.81, 8.79], [8.29, 6.23, 5.9], [8.48, 1.96, 9.2], [0.99, 0.38, 0.66], [2.94, 4.95, 9.06], [8.9, 6.17, 0.35], [8.95, 6.88, 8.37], [8.32, 10.93, 4.19], [10.99, 1.84, 9.01], [5.9, 1.77, 7.65], [7.78, 4.11, 1.43], [3.83, 1.87, 9.53], [1.99, 1.71, 7.69], [8.29, 2.68, 4.69], [6.2, 6.16, 1.53], [3.15, 10.87, 3.51], [3.24, 4.6, 0.7], [6.58, 8.89, 2.9], [0.14, 4.6, 9.43], [2.16, 5.33, 4.27], [4.32, 7.05, 7.72], [10.57, 6.82, 2.49], [5.63, 0.24, 3.21], [0.28, 3.99, 2.74], [6.16, 1.79, 10.38], [10.76, 0.88, 6.49], [1.82, 2.75, 10.89], [7.45, 3.72, 6.81], [2.87, 2.31, 5.01], [3.77, 1.1, 1.32], [10.8, 1.1, 3.05], [5.81, 10.27, 5.68], [1.13, 9.34, 2.71], [5.43, 4.7, 8.03], [8.25, 0.8, 6.54], [0.54, 7.26, 8.25], [0.64, 8.12, 5.62], [10.2, 3.24, 0.46], [3.27, 10.5, 10.4], [1.53, 8.79, 0.4], [1.7, 3.97, 6.52], [2.3, 2.66, 2.74], [5.33, 9.18, 9.1], [3.91, 8.79, 2.07], [5.49, 2.48, 4.93], [10.76, 5.75, 6.01], [3.23, 9.09, 5.44], [6.71, 10.42, 0.34], [9.47, 10.89, 10.37], [10.22, 8.33, 10.51], [3.95, 10.77, 7.67], [6.36, 6.63, 9.9], [9.94, 3.51, 7.47], [8.26, 4.4, 9.66], [10.92, 3.05, 5.13], [8.86, 5.0, 3.62], [5.29, 7.75, 5.05], [9.26, 9.5, 7.46], [3.76, 7.08, 10.55], [9.12, 9.44, 1.97], [8.23, 1.22, 1.34], [5.18, 3.07, 2.19], [0.8, 10.41, 9.03], [9.01, 8.58, 5.02], [5.65, 4.26, 10.49], [0.82, 5.99, 0.31]], "Ti": [[7.77, 0.77, 10.73], [0.41, 2.6, 7.02], [6.89, 2.16, 6.03], [1.58, 3.65, 4.27], [4.55, 5.94, 9.21], [1.91, 4.67, 10.54], [9.88, 3.31, 9.62], [7.22, 5.37, 0.03]], "Zr": [[1.89, 1.02, 9.63], [6.68, 3.28, 8.89], [9.78, 4.92, 1.85], [7.77, 9.94, 5.96], [10.34, 6.52, 9.74], [9.73, 1.28, 4.71], [10.6, 9.8, 0.64], [9.58, 0.32, 8.31], [4.7, 9.03, 7.0], [2.7, 10.38, 1.46], [4.13, 1.7, 3.42], [9.88, 7.53, 6.64], [9.19, 4.42, 5.67], [4.25, 2.86, 0.31], [7.36, 10.75, 2.35], [4.82, 9.42, 3.91], [5.17, 0.2, 9.21], [0.62, 2.26, 1.63]]}}, "density": {"method": "The volume that VASP's r²SCAN+rVV10 gave after the learned potential's quench.", "known_error": "It was 4% from the measured density (root mean square) in 45 oxide glasses and dense films.", "g_per_cm3": 6.38}, "thermal_conductivity": {"method": "Calculated by the harmonic theory of Allen and Feldman, in r²SCAN+rVV10 without spin, by our plane-wave PAW DFT code. That relaxed the cell's atoms again at its volume, to 0.003 eV/Å, and found its force constants by perturbation theory, at 500 eV and Γ. They were interpolated to 4×4×4 wavevectors, with the long-ranged forces of the Born charges. A mode's diffusivity sums its couplings to the others by the heat flux, and we gave that sum's delta function a Gaussian's standard deviation of 1.1 meV, which is four spacings of the lower half of the modes. The modes have Bose–Einstein statistics, and the structure is frozen at every temperature. Anharmonicity, the long free paths of sound waves, any electrons' heat and a film's interfaces are left out.", "known_error": "It usually reads low, and it failed its check on films. For about 55 bulk oxide glasses at room temperature, it gave a median 0.8 of the measured value, and 0.65 to 1.1 for eight in ten. About a quarter of those were measured as diffusivities, which we multiplied by our own heat capacities. For 19 oxide and nitride films the median was 0.8 too, but that range was 0.5 to 1.6, and it predicted the changes between one laboratory's films no better than assuming none. In–Zn and In–Ga–Zn oxides read 0.45 to 0.75, and no oxide of Hf or Zr could be checked. Other temperatures are nearly unchecked, and the cold values can be much lower still, as Si₃N₄'s was at 100 K.", "at_300_k_w_per_m_k": 0.812, "along_x_y_and_z_at_300_k_w_per_m_k": [0.818, 0.793, 0.827], "by_temperature_w_per_m_k": {"100 K": 0.365, "150 K": 0.533, "200 K": 0.659, "250 K": 0.749, "300 K": 0.812, "400 K": 0.89, "500 K": 0.933, "600 K": 0.958}}, "dielectric_response": {"method": "Perturbation theory in r²SCAN+rVV10 by our DFT code, on a shifted 2×2×2 mesh, with the ions' part from the harmonic modes at Γ. One soft mode can dominate that part in a cell.", "known_error": "These weren't themselves checked against measurements. In 356 oxide cells both constants were a median 2% above those of a method in VASP, whose static constant erred by about 25% against measured oxides. That one was 1.6 to 1.8 times too high for five of nine films with much La or Zr, and only 0.4 to 0.6 of the four highest measured constants, those of Nb₂O₅, SrTa₂O₆, LaLuO₃ and a bismuth borate.", "electronic_dielectric_constant": 5.23, "static_dielectric_constant": 27.0, "mean_born_charges_e": {"Bi": 4.28, "O": -2.65, "Ti": 4.89, "Zr": 5.3}}, "run_times": ["r²SCAN+rVV10 relaxation, perturbation theory with a field and Allen–Feldman sums in our DFT code (103 atoms): 751 s on 16 vCPUs (AMD EPYC)."]}